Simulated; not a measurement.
{"formula": "LaBO3", "space_group": "P2_1/m", "property": "phonon spectrum", "method": {"name": "harmonic phonons by finite displacements in r²SCAN", "program": "The DFT code for the forces and phonopy 4.13 for the interpolation, with our own scripts for the force constants and sums", "known_error": "In our tests of r²SCAN on insulators without moments, the highest optical frequency at Γ, without any longitudinal shift, was typically 1.3% from the measured one (91 crystals) and the entropy at 298 K 1.2% (62), with nine in ten within about 6 and 4%, but one soft polar mode was 30% too low."}, "notes": ["The force constants are from frozen waves at 10 distinct wavevectors, on a superlattice that is at least 12 Å across.", "The LO–TO splitting is from Born charges and ε∞ found by perturbation theory with r²SCAN.", "The optical frequencies at Γ are without the shift of the longitudinal modes.", "The sums over the modes are given whether or not the crystal survives to each temperature, and leave out anharmonicity and thermal expansion.", "An instability between the calculated wavevectors could be missed, as could a weak one to a uniform strain.", "The Debye temperature is that of a Debye spectrum with the same mean frequency, and can lie far from the usual one, which rests on the sound waves.", "The dispersion's lines are in the reciprocal axes of the conventional cell, and run from Γ up to the wave that doubles the primitive cell. A point with * is interpolated, which is least sure for the lowest branches, and can make a real mode imaginary. At ζ = 0 the longitudinal modes have their shift for that direction.", "Wavevectors q are in the reciprocal axes of the conventional cell.", "The remaining notes are on the crystal's structure and ground state.", "A real form can lie above another if it is made at high pressure or temperature. DFT can also misrank two forms, as r²SCAN puts rutile above anatase, and hcp Co above bcc.", "The gap in r²SCAN is typically 20 to 30% too narrow, by our tests."], "structure": {"cell": {"a": 4.188, "b": 5.09, "c": 6.339, "beta": 107.87}, "sites": [["La", "2e", 0.12, 0.25, 0.2756], ["B", "2e", 0.4974, 0.25, 0.753], ["O", "2e", 0.8264, 0.25, 0.8836], ["O", "4f", 0.3421, 0.0173, 0.6721]], "relaxed_in": "r²SCAN", "starting_structure": "a measured one from the Crystallography Open Database"}, "values": {"has_imaginary_modes": false, "highest_frequency_cm-1": 1383, "optical_frequencies_at_gamma_cm-1": [86, 88, 94, 138, 180, 187, 190, 192, 201, 220, 227, 254, 312, 320, 326, 577, 593, 601, 623, 743, 753, 954, 955, 1237, 1261, 1271, 1273], "highest_longitudinal_frequency_at_gamma_cm-1": 1383, "frequencies_at_zone_boundary_cm-1": {"q = (0, 0, 1/2)": [47, 50, 56, 89, 122, 129, 131, 138, 190, 200, 204, 223, 254, 277, 279, 301, 303, 373, 584, 587, 597, 612, 751, 759, 955, 960, 1242, 1265, 1281, 1318], "q = (1/2, 0, 0)": [65, 87, 98, 110, 142, 148, 166, 182, 189, 192, 204, 213, 216, 224, 255, 294, 342, 342, 574, 582, 603, 606, 746, 758, 958, 967, 1254, 1260, 1271, 1348], "q = (0, 1/2, 0)": [80, 80, 99, 99, 138, 138, 174, 174, 193, 193, 212, 212, 273, 273, 310, 310, 333, 333, 589, 589, 601, 601, 748, 748, 945, 945, 1252, 1252, 1341, 1341], "q = (1/2, 1/2, 1/2)": [81, 81, 91, 91, 130, 130, 156, 156, 176, 176, 230, 230, 254, 254, 279, 279, 341, 341, 590, 590, 626, 626, 750, 750, 944, 944, 1274, 1274, 1282, 1282], "q = (0, 1/2, 1/2)": [86, 86, 105, 105, 122, 122, 171, 171, 200, 200, 244, 244, 280, 280, 299, 299, 338, 338, 583, 583, 592, 592, 749, 749, 948, 948, 1250, 1250, 1339, 1339], "q = (1/2, 0, 1/2)": [88, 98, 105, 117, 117, 144, 164, 167, 180, 186, 192, 208, 211, 238, 263, 287, 299, 380, 574, 582, 602, 624, 755, 756, 957, 963, 1254, 1260, 1276, 1314], "q = (1/2, 1/2, 0)": [100, 100, 118, 118, 151, 151, 156, 156, 183, 183, 212, 212, 256, 256, 281, 281, 333, 333, 588, 588, 617, 617, 750, 750, 947, 947, 1274, 1274, 1294, 1294]}, "dispersion_cm-1": {"(ζ, 0, 0)": {"ζ = 0": [0, 0, 0, 86, 88, 94, 138, 180, 189, 191, 192, 201, 227, 254, 288, 312, 320, 406, 577, 593, 601, 631, 747, 753, 954, 955, 1237, 1271, 1273, 1367], "ζ = 1/4*": [60, 64, 96, 118, 123, 138, 156, 156, 163, 190, 196, 206, 222, 224, 274, 308, 324, 384, 578, 585, 603, 619, 746, 756, 957, 962, 1244, 1267, 1272, 1356], "ζ = 1/2": [65, 87, 98, 110, 142, 148, 166, 182, 189, 192, 204, 213, 216, 224, 255, 294, 342, 342, 574, 582, 603, 606, 746, 758, 958, 967, 1254, 1260, 1271, 1348]}, "(0, ζ, 0)": {"ζ = 0": [0, 0, 0, 86, 94, 97, 138, 180, 187, 189, 201, 220, 225, 254, 312, 320, 326, 347, 580, 593, 601, 623, 743, 753, 954, 955, 1261, 1271, 1273, 1360], "ζ = 1/4*": [28, 59, 84, 108, 114, 130, 143, 181, 187, 193, 206, 222, 251, 258, 314, 316, 321, 341, 581, 592, 607, 610, 744, 752, 948, 952, 1249, 1264, 1308, 1355], "ζ = 1/2": [80, 80, 99, 99, 138, 138, 174, 174, 193, 193, 212, 212, 273, 273, 310, 310, 333, 333, 589, 589, 601, 601, 748, 748, 945, 945, 1252, 1252, 1341, 1341]}, "(0, 0, ζ)": {"ζ = 0": [0, 0, 0, 86, 88, 94, 138, 180, 189, 192, 201, 202, 227, 254, 306, 312, 320, 383, 577, 593, 601, 624, 753, 757, 955, 957, 1237, 1271, 1273, 1322], "ζ = 1/4*": [28, 33, 71, 78, 92, 108, 138, 161, 189, 199, 201, 213, 239, 260, 294, 312, 312, 378, 579, 591, 599, 619, 752, 758, 955, 959, 1239, 1268, 1277, 1321], "ζ = 1/2": [47, 50, 56, 89, 122, 129, 131, 138, 190, 200, 204, 223, 254, 277, 279, 301, 303, 373, 584, 587, 597, 612, 751, 759, 955, 960, 1242, 1265, 1281, 1318]}}, "density_of_states": {"bin_width_cm-1": 100, "percent_of_modes": [9, 24, 19, 8, 0, 8, 5, 7, 0, 7, 0, 0, 9, 4]}, "mean_frequency_cm-1": 481, "mean_frequency_by_element_cm-1": {"La": 132, "B": 907, "O": 456}, "debye_temperature_of_the_mean_frequency_K": 923, "widest_gap_cm-1": 270, "branch_groups": [{"branches": 18, "range_cm-1": [0, 408], "kinetic_energy_percent": {"O": 61, "La": 33}}, {"branches": 4, "range_cm-1": [573, 631], "kinetic_energy_percent": {"O": 90}}, {"branches": 2, "range_cm-1": [743, 774], "kinetic_energy_percent": {"B": 78, "O": 22}}, {"branches": 2, "range_cm-1": [944, 967], "kinetic_energy_percent": {"O": 99}}, {"branches": 4, "range_cm-1": [1237, 1383], "kinetic_energy_percent": {"B": 74, "O": 26}}], "zero_point_energy_meV_per_atom": 89.5, "vibrational_free_energy_meV_per_atom": {"50 K": 89, "100 K": 87, "200 K": 78, "298 K": 61, "600 K": -22, "1000 K": -183}, "vibrational_entropy_J_per_K_mol_atoms": {"50 K": 1.5, "100 K": 5.5, "200 K": 13.2, "298 K": 19.3, "600 K": 32.7, "1000 K": 44.2}, "isochoric_heat_capacity_J_per_K_mol_atoms": {"50 K": 3.4, "100 K": 8.4, "200 K": 13.7, "298 K": 16.7, "600 K": 21.4, "1000 K": 23.4}, "isochoric_specific_heat_at_298_K_J_per_g_K": 0.423, "mean_on_site_force_constant_N_per_m": {"La": 182, "B": 630, "O": 299}, "rms_displacement_along_one_axis_at_298_K_Å": {"La": 0.076, "B": 0.081, "O": 0.105}, "rms_displacement_along_one_axis_at_0_K_Å": {"La": 0.033, "B": 0.053, "O": 0.062}, "rms_displacement_by_axis_at_298_K_Å": {"La": {"a": 0.069, "b": 0.075, "c": 0.084}, "B": {"a": 0.08, "b": 0.075, "c": 0.089}, "O": {"a": 0.095, "b": 0.097, "c": 0.122}}}, "ground_state": {"method": "r²SCAN", "program": "dft", "energy_above_hull_meV_per_atom": 16, "magnetic_order": "none"}, "notes_on_the_results": {"notes": ["The zone's boundary is listed only where a wave doubles the cell. The softest mode there has 76% of its kinetic energy on La and 20% on O, and moves the atoms mostly along a. La moves furthest.", "The remaining notes are on the crystal's structure and ground state.", "The crystal lies 16 meV per atom above another structure of this formula, a measured one (COD 2208746) in space group Pnma."]}, "run_times": {"this_property": ["r²SCAN single point, 19 runs (10 atoms, 128 k-points): 13 to 19 s each on 4 vCPUs (AMD EPYC), summing to 5.5 min.", "r²SCAN single point, 89 runs: from 9 s (20 atoms, 4×4×4 k-mesh) to 29 s (40 atoms, 32 k-points) on 16 vCPUs (AMD EPYC), summing to 23 min.", "r²SCAN DFPT permittivity and Born charges with their ground state (10 atoms, 72 k-points, further k-points of its own for the field's response): 8 s on 16 vCPUs (AMD EPYC).", "phonopy, phonon spectrum and thermal properties from given force constants (10 atoms): 3 s on 4 vCPUs (AMD EPYC).", "phonopy, phonon density of states from given force constants (10 atoms): 2 s on 4 vCPUs (AMD EPYC).", "phonopy, phonon dispersion from given force constants (10 atoms): 2 s on 4 vCPUs (AMD EPYC).", "Together these used 6.6 vCPU-hours."]}}